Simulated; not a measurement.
{"material": "amorphous In₉₁Hf₉ oxide", "nominal_atomic_percent": {"Hf": 3.54, "In": 35.76, "O": 60.71}, "how_its_cells_were_made": "The learned potential PET-MAD-S 1.6 cooled 6 melts of about 100 atoms (starting temperature 3300 to 3900 K) at 73 to 85 K/ps, with its pressure corrected to DFT's, to 45% of their starting temperature, and then to 300 K in a few ps. VASP, in r²SCAN+rVV10 without spin, then relaxed each glass's atoms and volume at 0 K. Springs kept the hot anions from pairing. So fast a quench leaves more disorder than a real glass has, and the composition may really crystallise or unmix.", "cells": 6, "density": {"method": "The volume that VASP's r²SCAN+rVV10 gave after the learned potential's quench.", "known_error": "It was 4% from the measured density (root mean square) in 45 oxide glasses and dense films.", "g_per_cm3": 7.24}, "thermal_conductivity": {"method": "Calculated by the harmonic theory of Allen and Feldman, in r²SCAN+rVV10 without spin, by our plane-wave PAW DFT code. That relaxed each cell's atoms again at its volume, to 0.003 eV/Å, and found its force constants by perturbation theory, at 500 eV and Γ. They were interpolated to 4×4×4 wavevectors, with the long-ranged forces of the Born charges. A mode's diffusivity sums its couplings to the others by the heat flux, and we gave that sum's delta function a Gaussian's standard deviation of 0.96 to 1 meV, which is four spacings of the lower half of the modes. The modes have Bose–Einstein statistics, and the structure is frozen at every temperature. Anharmonicity, the long free paths of sound waves, any electrons' heat and a film's interfaces are left out.", "known_error": "It usually reads low, and it failed its check on films. For about 55 bulk oxide glasses at room temperature, it gave a median 0.8 of the measured value, and 0.65 to 1.1 for eight in ten. About a quarter of those were measured as diffusivities, which we multiplied by our own heat capacities. For 19 oxide and nitride films the median was 0.8 too, but that range was 0.5 to 1.6, and it predicted the changes between one laboratory's films no better than assuming none. In–Zn and In–Ga–Zn oxides read 0.45 to 0.75, and no oxide of Hf or Zr could be checked. Other temperatures are nearly unchecked, and the cold values can be much lower still, as Si₃N₄'s was at 100 K.", "numerical_tests": "In tests on three to fourteen oxide cells each, other k-points, a higher cutoff or HSE06 moved the value at 300 K by under 2%. Twice the atoms moved Al₂O₃'s by 2%, and SiO₂'s by −1 ± 8%. VASP's force constants, with our own sum, agreed within 3% in two cells.", "cautions": ["Some of these results are doubtful; see the notes after them."], "at_300_k_w_per_m_k": 0.822, "its_standard_error_over_the_cells": 0.01, "by_cell_at_300_k_w_per_m_k": {"1": 0.814, "2": 0.788, "3": 0.858, "4": 0.801, "5": 0.808, "6": 0.862}, "thermal_diffusivity_at_300_k_mm2_per_s": 0.326, "by_temperature_w_per_m_k": {"100 K": 0.458, "150 K": 0.604, "200 K": 0.706, "250 K": 0.775, "300 K": 0.822, "400 K": 0.878, "500 K": 0.908, "600 K": 0.925}, "notes_on_the_results": {"cautions": ["In cells 1, 3 and 5, the Bragg reflections are near or over our limit for a glass, so there may be some crystalline order."]}}, "minimum_thermal_conductivity": {"method": "Cahill and Pohl's formula, for comparison, with the speeds of sound from Voigt's averages of VASP's r²SCAN+rVV10 elastic constants. For those a learned potential proposed how the ions follow a strain.", "known_error": "For about 75 oxides and nitrides, the value at 300 K was a median 1.0 times the measured one, and 0.7 to 1.6 for eight in ten. Such cells' Young's moduli average about a fifth under the measured ones, so the speeds are probably a tenth low.", "longitudinal_and_transverse_speeds_km_per_s": [4.98, 2.47], "at_300_k_w_per_m_k": 0.89, "at_high_temperature_w_per_m_k": 0.99}, "thermodynamics": {"method": "Our harmonic sums over the same r²SCAN+rVV10 modes of our DFT code, at constant volume.", "known_error": "They weren't checked against measurements. They leave out anharmonicity, expansion, the glass transition and the configurational entropy.", "heat_capacity_j_per_g_k": {"100 K": 0.159, "150 K": 0.229, "200 K": 0.283, "250 K": 0.321, "300 K": 0.348, "400 K": 0.381, "500 K": 0.399, "600 K": 0.41}, "vibrational_entropy_at_300_k_j_per_k_and_mole_of_atoms": 22.5, "zero_point_energy_mev_per_atom": 60.0}, "vibrations": {"method": "Our sums over the same harmonic r²SCAN+rVV10 modes and Allen–Feldman diffusivities of our DFT code, with the cells pooled. A participation ratio is 1 where all atoms share a mode's energy equally.", "known_error": "They weren't checked against measurements. In four cells of various glasses, VASP's wavenumbers agreed within about 5 cm⁻¹ (root mean square). So small a cell describes the lowest band poorly, and overstates a localised mode's participation ratio.", "columns": ["per cent of the modes", "their mean diffusivity in mm²/s", "per cent of the conductivity at 300 K", "their mean participation ratio at Γ", "per cent of the infrared intensity at Γ, by the Born charges of every cell"], "by_wavenumber_per_cm": {"0 to 50": [2.1, 0.779, 6.4, 0.2, 0.4], "50 to 100": [9.9, 0.459, 17.2, 0.27, 1.4], "100 to 150": [12.5, 0.415, 19.4, 0.31, 2.4], "150 to 200": [9.9, 0.391, 14.0, 0.35, 4.5], "200 to 250": [8.6, 0.258, 7.8, 0.35, 6.9], "250 to 300": [6.6, 0.193, 4.3, 0.3, 10.7], "300 to 350": [6.9, 0.243, 5.3, 0.28, 15.8], "350 to 400": [7.1, 0.289, 6.0, 0.29, 17.2], "400 to 450": [7.2, 0.304, 6.1, 0.29, 14.7], "450 to 500": [7.1, 0.273, 4.9, 0.29, 10.0], "500 to 550": [7.0, 0.243, 4.0, 0.28, 5.8], "550 to 600": [5.9, 0.216, 2.7, 0.23, 4.5], "600 to 650": [5.0, 0.152, 1.5, 0.16, 2.8], "650 to 700": [3.0, 0.077, 0.4, 0.09, 1.7], "700 to 750": [1.0, 0.034, 0.1, 0.04, 0.7], "750 to 800": [0.2, 0.019, 0.0, 0.03, 0.2], "800 to 850": [0.1, 0.028, 0.0, 0.02, 0.1]}}, "dielectric_response": {"method": "Perturbation theory in r²SCAN+rVV10 by our DFT code, on a shifted 2×2×2 mesh, with the ions' part from the harmonic modes at Γ. One soft mode can dominate that part in a cell, so these are medians over every cell.", "known_error": "These weren't themselves checked against measurements. In 356 oxide cells both constants were a median 2% above those of a method in VASP, whose static constant erred by about 25% against measured oxides. That one was 1.6 to 1.8 times too high for five of nine films with much La or Zr, and only 0.4 to 0.6 of the four highest measured constants, those of Nb₂O₅, SrTa₂O₆, LaLuO₃ and a bismuth borate.", "electronic_dielectric_constant": 4.52, "static_dielectric_constant": 18.5, "mean_born_charges_e": {"Hf": 5.0, "In": 3.29, "O": -2.23}}, "run_times": ["r²SCAN+rVV10 relaxation, perturbation theory with a field and Allen–Feldman sums in our DFT code, 6 runs (99 to 102 atoms): 488 to 812 s each on 16 vCPUs (AMD EPYC)."]}